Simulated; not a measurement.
{"series": "Al0.67Sc0.33N with n Zn on cation sites and n Ti on cation sites, in a cell of 48 formula units, stress-free", "what_changes": "the number n", "about": "These values are gathered from the members' own records, and the series may have further members that aren't given here. A pair of members is compared in the methods that have both. The methods disagree on it if two put it in opposite orders, each by more than any stated margin, and it's otherwise too close to tell if one is within that margin. Signs are counted likewise. A percentage is null where the mean size is within the margin. Agreement between methods doesn't show that they're right.", "quantities": [{"quantity": "the rock salt phase's energy over the wurtzite phase's, in meV per formula unit", "methods_and_checks": ["DFT, from structures that the learned potential PET-MAD proposed. Each semilocal functional has its own relaxations, and any other method is a single point on those of r²SCAN+rVV10. Rock salt's cations are always quasi-random. The nearest checks against measurements follow, for r²SCAN+rVV10. The dopant's share past which rock salt is lower than wurtzite, against where it first appears in films: 33% off on 4 values (mark 25%). This missed our marks. It's 49% against 35 to 40% in AlScN, 37% against 58% in ZnMgO, and 19% against 30% in AlCrN."], "members": [{"member": "n = 0 (Al32Sc16N48)", "r²SCAN+rVV10": 101.9, "r²SCAN": 147.4, "PBEsol": 26.4, "LDA": 3.3, "HSE06": 109.0}, {"member": "n = 1 (Al30Sc16TiZnN48)", "r²SCAN+rVV10": 99.9, "r²SCAN": 145.8, "PBEsol": 28.3, "LDA": 5.1, "HSE06": 109.0}, {"member": "n = 2 (Al28Sc16Ti2Zn2N48)", "r²SCAN+rVV10": 88.0, "r²SCAN": 134.6, "PBEsol": 21.1, "LDA": -2.8, "HSE06": 100.2}, {"member": "n = 4 (Al24Sc16Ti4Zn4N48)", "r²SCAN+rVV10": 51.4, "r²SCAN": 98.8, "PBEsol": -8.0, "LDA": -33.4, "HSE06": 71.0}], "agreement": {"margin": 2.0, "all methods": {"on_each_member's_sign": {"agree": 2, "disagree": 2}, "on_each_pair's_order": {"agree": 5, "disagree": 0, "too_close_to_tell": 1}}, "r²SCAN against r²SCAN+rVV10": {"on_each_member's_sign": {"agree": 4, "disagree": 0}, "on_each_pair's_order": {"agree": 5, "disagree": 0, "too_close_to_tell": 1}, "mean_difference": 46.4, "mean_absolute_difference_as_percent_of_the_mean_size": 54.3, "mean_absolute_difference_in_changes_between_members_as_percent_of_their_mean_size": 3.9}, "PBEsol against r²SCAN+rVV10": {"on_each_member's_sign": {"agree": 3, "disagree": 1}, "on_each_pair's_order": {"agree": 5, "disagree": 0, "too_close_to_tell": 1}, "mean_difference": -68.4, "mean_absolute_difference_as_percent_of_the_mean_size": 80.1, "mean_absolute_difference_in_changes_between_members_as_percent_of_their_mean_size": 32.4}, "LDA against r²SCAN+rVV10": {"on_each_member's_sign": {"agree": 2, "disagree": 2}, "on_each_pair's_order": {"agree": 5, "disagree": 0, "too_close_to_tell": 1}, "mean_difference": -92.2, "mean_absolute_difference_as_percent_of_the_mean_size": 108.1, "mean_absolute_difference_in_changes_between_members_as_percent_of_their_mean_size": 27.8}, "HSE06 against r²SCAN+rVV10": {"on_each_member's_sign": {"agree": 4, "disagree": 0}, "on_each_pair's_order": {"agree": 5, "disagree": 0, "too_close_to_tell": 1}, "mean_difference": 12.0, "mean_absolute_difference_as_percent_of_the_mean_size": 14.1, "mean_absolute_difference_in_changes_between_members_as_percent_of_their_mean_size": 24.8}}}, {"quantity": "the wurtzite phase's gap, in eV", "methods_and_checks": ["DFT, from structures that the learned potential PET-MAD proposed. Each semilocal functional has its own relaxations, and any other method is a single point on those of r²SCAN+rVV10. The gap counts a defect's level. The nearest checks against measurements follow. The HSE06 gap, against AlScN, AlBN, AlYN and ZnMgO films: 12% off on 13 values (mark 10%); the changes are 39% off; 7 of 8 go the right way. This missed our marks."], "members": [{"member": "n = 0 (Al32Sc16N48)", "r²SCAN+rVV10": 3.7, "r²SCAN": 3.75, "PBEsol": 3.19, "LDA": 3.14, "HSE06": 4.58}, {"member": "n = 1 (Al30Sc16TiZnN48)", "r²SCAN+rVV10": 3.05, "r²SCAN": 3.06, "PBEsol": 2.72, "LDA": 2.69, "HSE06": 4.04}, {"member": "n = 2 (Al28Sc16Ti2Zn2N48)", "r²SCAN+rVV10": 2.71, "r²SCAN": 2.72, "PBEsol": 2.41, "LDA": 2.38, "HSE06": 3.6}, {"member": "n = 4 (Al24Sc16Ti4Zn4N48)", "r²SCAN+rVV10": 2.0, "r²SCAN": 2.01, "PBEsol": 1.75, "LDA": 1.71, "HSE06": 2.89}], "agreement": {"margin": 0.03, "all methods": {"on_each_member's_sign": {"agree": 4, "disagree": 0}, "on_each_pair's_order": {"agree": 6, "disagree": 0}}, "r²SCAN against r²SCAN+rVV10": {"on_each_member's_sign": {"agree": 4, "disagree": 0}, "on_each_pair's_order": {"agree": 6, "disagree": 0}, "mean_difference": 0.02, "mean_absolute_difference_as_percent_of_the_mean_size": 0.7, "mean_absolute_difference_in_changes_between_members_as_percent_of_their_mean_size": 2.2}, "PBEsol against r²SCAN+rVV10": {"on_each_member's_sign": {"agree": 4, "disagree": 0}, "on_each_pair's_order": {"agree": 6, "disagree": 0}, "mean_difference": -0.347, "mean_absolute_difference_as_percent_of_the_mean_size": 12.1, "mean_absolute_difference_in_changes_between_members_as_percent_of_their_mean_size": 14.9}, "LDA against r²SCAN+rVV10": {"on_each_member's_sign": {"agree": 4, "disagree": 0}, "on_each_pair's_order": {"agree": 6, "disagree": 0}, "mean_difference": -0.385, "mean_absolute_difference_as_percent_of_the_mean_size": 13.4, "mean_absolute_difference_in_changes_between_members_as_percent_of_their_mean_size": 15.4}, "HSE06 against r²SCAN+rVV10": {"on_each_member's_sign": {"agree": 4, "disagree": 0}, "on_each_pair's_order": {"agree": 6, "disagree": 0}, "mean_difference": 0.913, "mean_absolute_difference_as_percent_of_the_mean_size": 31.8, "mean_absolute_difference_in_changes_between_members_as_percent_of_their_mean_size": 6.1}}}, {"quantity": "the barrier to uniform reversal by the layered hexagonal structure, in meV per formula unit", "methods_and_checks": ["DFT, from structures that the learned potential PET-MAD proposed. Each semilocal functional has its own relaxations, and any other method is a single point on those of r²SCAN+rVV10. A barrier is its top over the starting state, so it leaves out the larger climb from any lower structure on the way. Barriers have no measured values. The nearest checks against measurements follow, for r²SCAN+rVV10. The steepest slope of a uniform reversal's energy against its polarisation, in stress-free cells, against alloy films' coercive fields: 4.0 times as large on 9 values (mark 50%). This missed our marks. In clamped AlScN it's 6 times. Films switch by nuclei and moving walls. That slope's relative changes, against those of coercive fields: the changes are 39% off; 12 of 14 go the right way. This met our marks."], "members": [{"member": "n = 0 (Al32Sc16N48)", "r²SCAN+rVV10": 81.8, "r²SCAN": 91.2, "PBEsol": 52.7, "LDA": 46.0, "HSE06": 80.3}, {"member": "n = 1 (Al30Sc16TiZnN48)", "r²SCAN+rVV10": 71.3, "r²SCAN": 80.4, "PBEsol": 44.5, "LDA": 37.6, "HSE06": 70.1}, {"member": "n = 2 (Al28Sc16Ti2Zn2N48)", "note": "Its own record lists a doubt. The free path reaches the same state as the route by the layered hexagonal structure over a lower top whose rows are also in step, so that band's barrier may be only an upper bound. The rest of the free path needn't be uniform, though.", "r²SCAN": 68.4, "PBEsol": 34.7, "LDA": 27.3, "HSE06": 58.8}, {"member": "n = 4 (Al24Sc16Ti4Zn4N48)", "r²SCAN+rVV10": 46.7, "r²SCAN": 56.4, "PBEsol": 23.1, "LDA": 13.5, "HSE06": 47.5}]}, {"quantity": "the barrier on the lowest free path found, in meV per formula unit", "methods_and_checks": ["DFT, from structures that the learned potential PET-MAD proposed. Each semilocal functional has its own relaxations, and any other method is a single point on those of r²SCAN+rVV10. A barrier is its top over the starting state, so it leaves out the larger climb from any lower structure on the way. On a free path the rows of atoms needn't reverse in step, so its barrier depends on the cell's size. The main method is r²SCAN+rVV10. The other methods have only the saddle that is highest in the main one. Barriers have no measured values. The nearest checks against measurements follow, for r²SCAN+rVV10. The steepest slope of a uniform reversal's energy against its polarisation, in stress-free cells, against alloy films' coercive fields: 4.0 times as large on 9 values (mark 50%). This missed our marks. In clamped AlScN it's 6 times. Films switch by nuclei and moving walls. That slope's relative changes, against those of coercive fields: the changes are 39% off; 12 of 14 go the right way. This met our marks."], "members": [{"member": "n = 0 (Al32Sc16N48)", "r²SCAN+rVV10": 60.0, "r²SCAN": 58.1, "PBEsol": 56.9, "HSE06": 56.9}, {"member": "n = 1 (Al30Sc16TiZnN48)", "note": "Its own record lists a doubt. In PBEsol and LDA no saddle was found near the free path's top, so it has no value there.", "r²SCAN+rVV10": 63.4, "r²SCAN": 74.0, "HSE06": 62.2}, {"member": "n = 2 (Al28Sc16Ti2Zn2N48)", "note": "Its rows are in step at its top. Its own record lists a doubt. In PBEsol and LDA no saddle was found near the free path's top, so it has no value there.", "r²SCAN+rVV10": 51.0, "r²SCAN": 61.7, "HSE06": 50.4}, {"member": "n = 4 (Al24Sc16Ti4Zn4N48)", "note": "Its own record lists a doubt. In PBEsol and LDA no saddle was found near the free path's top, so it has no value there.", "r²SCAN+rVV10": 39.1, "r²SCAN": 48.5, "HSE06": 39.6}]}, {"quantity": "the polarisation that reverses by the layered hexagonal structure, in μC/cm²", "methods_and_checks": ["DFT, from structures that the learned potential PET-MAD proposed. Each semilocal functional has its own relaxations, and any other method is a single point on those of r²SCAN+rVV10. The nearest checks against measurements follow, for r²SCAN+rVV10. The polarisation, against the remanent one of AlScN, AlBN, AlYN, AlGdN, GaScN and ZnMgO films: 7% off on 15 values (mark 10%); the changes are 37% off; 6 of 6 go the right way. This met our marks."], "members": [{"member": "n = 0 (Al32Sc16N48)", "r²SCAN+rVV10": 110.5, "r²SCAN": 111.3, "PBEsol": 108.4, "LDA": 108.6}, {"member": "n = 1 (Al30Sc16TiZnN48)", "r²SCAN+rVV10": 108.8, "r²SCAN": 109.9, "PBEsol": 106.5, "LDA": 106.1}, {"member": "n = 2 (Al28Sc16Ti2Zn2N48)", "r²SCAN+rVV10": 108.1, "r²SCAN": 109.3, "PBEsol": 105.5, "LDA": 104.6}, {"member": "n = 4 (Al24Sc16Ti4Zn4N48)", "r²SCAN+rVV10": 102.2, "r²SCAN": 104.2, "PBEsol": 96.6, "LDA": 88.3}], "agreement": {"margin": 0.3, "all methods": {"on_each_member's_sign": {"agree": 4, "disagree": 0}, "on_each_pair's_order": {"agree": 6, "disagree": 0}}, "r²SCAN against r²SCAN+rVV10": {"on_each_member's_sign": {"agree": 4, "disagree": 0}, "on_each_pair's_order": {"agree": 6, "disagree": 0}, "mean_difference": 1.28, "mean_absolute_difference_as_percent_of_the_mean_size": 1.2, "mean_absolute_difference_in_changes_between_members_as_percent_of_their_mean_size": 14.5}, "PBEsol against r²SCAN+rVV10": {"on_each_member's_sign": {"agree": 4, "disagree": 0}, "on_each_pair's_order": {"agree": 6, "disagree": 0}, "mean_difference": -3.15, "mean_absolute_difference_as_percent_of_the_mean_size": 2.9, "mean_absolute_difference_in_changes_between_members_as_percent_of_their_mean_size": 42.2}, "LDA against r²SCAN+rVV10": {"on_each_member's_sign": {"agree": 4, "disagree": 0}, "on_each_pair's_order": {"agree": 6, "disagree": 0}, "mean_difference": -5.5, "mean_absolute_difference_as_percent_of_the_mean_size": 5.1, "mean_absolute_difference_in_changes_between_members_as_percent_of_their_mean_size": 143.8}}}]}